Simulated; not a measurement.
{"formula": "MgFe3B2", "space_group": "P6_422", "property": "electric field gradients and quadrupole couplings", "method": {"name": "r²SCAN", "program": "dft", "known_error": "In our tests on 74 crystals, none a known magnet or with a U, 83 quadrupole couplings lay typically 10% from the measured ones, but small ones can be far off, and in four salts with nearly degenerate d orbitals Fe's Mössbauer splittings were mostly 1.6 to 3 times too large."}, "notes": ["The gradients are for atoms at rest. Vzz is the tensor's principal value of largest size. A coupling is the size of eQVzz/h, for the isotope's tabulated quadrupole moment Q (Stone, IAEA, INDC(NDS)-0833, 2021). A site's number counts its element's sites in the structure's order.", "The gradients are those of the magnetic state, whose order, uneven filling of the orbitals or slight distortion can give a site a gradient or an asymmetry that the structure's symmetry forbids. Where it makes a site's atoms differ, the largest is given. An NQR line leaves out the hyperfine field of that order, which would split it.", "The remaining notes are on the crystal's structure and ground state.", "r²SCAN puts the magnetic metals Cr, Fe and Co too low in energy beside many of their compounds, so one that has been made can seem unstable, most of all where that element is among its competing phases.", "r²SCAN can give a metal moments that are too large, or that the real one lacks, and can choose the wrong order."], "caution": "Some of these results are doubtful; see the notes after them.", "values": {"sites": {"Mg": {"Vzz_1e21_V_per_m2": -1.61, "asymmetry": 0.09, "isotope": "25Mg", "quadrupole_coupling_size_MHz": 7.72, "highest_NQR_line_MHz": 2.31}, "Fe1": {"Vzz_1e21_V_per_m2": 3.81, "asymmetry": 0.15}, "Fe2": {"Vzz_1e21_V_per_m2": 7.42, "asymmetry": 0.3}, "B": {"Vzz_1e21_V_per_m2": 0.89, "asymmetry": 0.52, "Vzz_axis": "at 90° to its shortest bond (to B)", "isotope": "11B", "quadrupole_coupling_size_MHz": 0.872, "highest_NQR_line_MHz": 0.455}}}, "structure": {"cell": {"a": 4.934, "c": 8.881}, "sites": [["Mg", "3a", 0, 0, 0], ["Fe", "3d", 0.5, 0, 0.5], ["Fe", "6f", 0.5, 0, 0.2104], ["B", "6i", 0.395, 0.79, 0]], "relaxed_in": "r²SCAN", "starting_structure": "a guess, made by putting other elements into another crystal's structure, and relaxing or resizing it with learned potentials"}, "ground_state": {"method": "r²SCAN", "program": "dft", "energy_above_hull_meV_per_atom": 63, "magnetic_order": "ferromagnetic"}, "notes_on_the_results": {"notes": ["By Löwdin's projections, B's p orbital along the axis of Vzz holds 0.98 electrons, and the two across it 1.01 each on average. These counts move charge from anions to cations, so they compare only between sites with like neighbours, and to about 0.03 electron. In our tests an imbalance of under 0.2 electron followed the gradient poorly.", "At Mg, Fe1 and Fe2, a coarser mesh of k-points may change the gradient by up to a quarter, or by 0.04 × 10²¹ V/m² where it is small."]}, "run_times": {"this_property": ["r²SCAN single point with electric field gradients, 2 runs (18 atoms, spin-polarised): 57 s (600 k-points) and 90 s (1,183 k-points) on 16 vCPUs (Intel Xeon).", "r²SCAN single point (18 atoms, 600 k-points, spin-polarised): 56 s on 16 vCPUs (Intel Xeon).", "Together these used 54 vCPU-minutes."]}}